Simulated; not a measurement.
{"formula": "Na2Mg(SeO4)2·2H2O", "space_group": "P-1", "property": "spin–orbit splittings at the band edges", "method": {"name": "r²SCAN with spin–orbit coupling", "program": "dft", "known_error": "In our tests on 11 semiconductors with no atom heavier than tellurium, r²SCAN's split-off energies were typically 5% under the measured ones (in Carrier and Wei, arXiv:cond-mat/0403409), while its gaps are usually too narrow, and its spin splittings have had only one test against measurement (Sakano et al., arXiv:1205.3005)."}, "notes": ["The bands, and so the gap, were made self-consistent with spin–orbit coupling, with no atom moved.", "The crystal has an inversion, which with time reversal keeps every level twofold, so no band's spins are split.", "Coordinates of k are in the reciprocal axes of the conventional cell.", "The remaining notes are on the crystal's structure and ground state.", "The gap in r²SCAN is typically 20 to 30% too narrow, by our tests."], "values": {"r²SCAN_gap_without_the_coupling_eV": 4.6, "r²SCAN_gap_with_the_coupling_eV": 4.6, "valence_top_at": "zone-boundary point k = (0, 0.5, −0.5)", "conduction_bottom_at": "Γ", "valence_spin_splitting_meV": 0, "valence_spin_splitting_coefficient_α_eV_Å": 0, "conduction_spin_splitting_meV": 0, "conduction_spin_splitting_coefficient_α_eV_Å": 0}, "structure": {"cell": {"a": 5.533, "b": 5.918, "c": 7.191, "alpha": 108.45, "beta": 98.67, "gamma": 107.39}, "sites": [["Na", "2i", 0.3405, 0.7171, 0.2521], ["Mg", "1a", 0, 0, 0], ["H", "2i", 0.079, 0.1545, 0.7002], ["H", "2i", 0.1419, 0.1202, 0.3901], ["Se", "2i", 0.3331, 0.6662, 0.7594], ["O", "2i", 0.068, 0.9588, 0.2703], ["O", "2i", 0.0912, 0.6678, 0.8705], ["O", "2i", 0.2846, 0.3643, 0.6274], ["O", "2i", 0.3501, 0.8319, 0.6163], ["O", "2i", 0.3919, 0.2301, 0.058]], "relaxed_in": "r²SCAN", "starting_structure": "a calculated one from the Open Quantum Materials Database"}, "ground_state": {"method": "r²SCAN", "program": "dft", "energy_above_hull_meV_per_atom": 0, "magnetic_order": "none"}, "notes_on_the_results": {"notes": ["Without the coupling, neither edge is a threefold level that lies clear of the other bands, so no split-off energy is given."]}, "run_times": {"this_property": ["r²SCAN+SOC single point with band energies (19 atoms, 48 k-points, with a search for the band edges over many further k-points): 9 s on 16 vCPUs (AMD EPYC)."]}}